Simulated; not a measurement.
{"formula": "Ba2LaOsO6", "space_group": "Fm-3m", "property": "magnetic ordering temperature, exchange couplings and magnons", "method": {"name": "r²SCAN linear response, with a classical Monte Carlo", "program": "The DFT code and UppASD 6.0.2", "known_error": "On insulators it came within a fifth of the measured ordering temperature for 10 of 16 in our first test, but within a quarter for only 3 of 11 in a second, where it gave 0.5 to 5 times the measured one."}, "notes": ["These values belong to the calculated collinear order, which may well not be the real one, and another order would have others.", "The spins are turned slightly, with all the electrons free to relax, and the energy is mapped on E = −Σ J e·e over pairs of unit vectors, so a positive J favours parallel spins.", "The response is on a k-mesh of 108 points, with 212 empty bands and a smearing of 0.05 eV.", "The model leaves out anisotropy, which can hold a collinear order against a small gain.", "The Curie–Weiss temperature is much rougher than an ordering temperature, and can have the wrong sign where couplings compete.", "A coupling's neighbours are the number of such pairs that an atom of its first site has, on average.", "With the same couplings, quantum spins S would have mean-field and Curie–Weiss temperatures (S + 1)/S times as large as these classical ones.", "The values leave out spin–orbit coupling.", "The remaining notes are on the crystal's structure and ground state.", "The magnetic orders were compared without spin–orbit coupling, which is strong on Os, and can change which is lowest.", "r²SCAN can choose the wrong magnetic order, or give one to a crystal that really has none."], "caution": "Some of these results are doubtful; see the notes after them.", "values": {"neel_temperature_K": null, "mean_field_temperature_K": null, "curie_weiss_temperature_K": -332, "model_keeps_the_order": false, "magnon_bandwidth_meV": null, "mean_spins_with_what_they_induce_μB": {"Os": 2.86}, "chief_couplings": [{"pair": "Os–Os", "distance_Å": 6.08, "neighbours": 4, "spins": "parallel", "J_meV": -10.1}, {"pair": "Os–Os", "distance_Å": 6.08, "neighbours": 8, "spins": "opposed", "J_meV": -6.1}, {"pair": "Os–Os", "distance_Å": 8.6, "neighbours": 6, "spins": "parallel", "J_meV": 0.7}, {"pair": "Os–Os", "distance_Å": 10.53, "neighbours": 16, "spins": "opposed", "J_meV": -0.07}, {"pair": "Os–Os", "distance_Å": 10.53, "neighbours": 8, "spins": "parallel", "J_meV": -0.04}]}, "structure": {"cell": {"a": 8.602}, "sites": [["Ba", "8c", 0.25, 0.25, 0.25], ["La", "4a", 0, 0, 0], ["Os", "4b", 0.5, 0.5, 0.5], ["O", "24e", 0.2722, 0, 0]], "relaxed_in": "r²SCAN", "starting_structure": "a calculated one from the Open Quantum Materials Database"}, "ground_state": {"method": "r²SCAN", "program": "dft", "energy_above_hull_meV_per_atom": 6, "magnetic_order": "antiferromagnetic"}, "notes_on_the_results": {"notes": ["In this calculation it is an insulator.", "All of one atom's couplings add up to: Os +12.7 meV. In such a sum each counts as positive where it favours this order. The model fades them out between 7 and 14 Å, and each sum is of the faded ones, though the chief couplings are given whole. Pairs that the crystal's symmetry relates have different couplings in this order, which no Heisenberg model on a rigid lattice would give. The couplings are therefore averaged, and then add up to: Os +33.7 meV. In the model, parallel spins lie 60 meV per spin above this order, with the structure held.", "This order isn't quite stable in the model, but cooling it in UppASD finds nothing that is lower by a thousandth of its energy. That is for the averaged couplings. With those that were calculated, a small turn lowers this order's energy markedly, so a canted state or another order may lie lower.", "In a classical Monte Carlo (UppASD) it orders at 58 K, against 130 K in mean field. Couplings that oppose this order cancel 47% of those that favour it. The Monte Carlo's figure is sensitive to errors in that share.", "Magnons, by UppASD's linear spin-wave theory without anisotropy: their band is 43 meV wide, and long waves travel at 28 km/s in the fastest direction. The long waves' speed in the slowest direction couldn't be settled.", "Since the couplings that were calculated leave this order far from stable, neither its ordering temperatures nor its magnons count as values.", "The remaining notes are on the crystal's structure and ground state.", "The crystal lies 6 meV per atom above another structure of this formula, one from our own calculations in space group C2/m.", "Without a U, the gap in r²SCAN of a compound with moments on an open d shell can be several times too narrow."]}, "run_times": {"this_property": ["r²SCAN single point (20 atoms, 64 k-points, spin-polarised, light settings): 13 s on 4 vCPUs (Intel Xeon).", "r²SCAN single point with exchange couplings (20 atoms, 108 k-points, spin-polarised): 3.2 min on 16 vCPUs (Intel Xeon).", "UppASD, classical Heisenberg Monte Carlo temperature scan with the model's ground state and spin waves (2 spins and 78 couplings per cell, supercells of some thousands of spins): 21 s on 16 vCPUs (AMD EPYC).", "Together these used 58 vCPU-minutes."]}}